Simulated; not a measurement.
{"formula": "Mg2ZnSi2", "space_group": "P-1", "property": "optical response and colour of a metal", "method": {"name": "r²SCAN", "program": "dft", "known_error": "In our tests on 21 metals, its reflectance near 633 nm missed the measured one by 4 percentage points in the median, but by 19 to 28 in copper, TiN and AuAl₂, and in an earlier test by 38 in VN."}, "notes": ["The spectrum is that of independent particles, without local fields or spin–orbit coupling. The free electrons' damping isn't calculated, but taken as 0.1 eV. The transitions between bands are smeared by 0.1 eV, and their lifetimes, which would smooth peaks and dips, are left out.", "A reflectance is a flat surface's at normal incidence, and the colour is that of its mirror reflection in daylight. They and ε are means over polarisations. The film is free-standing and has that mean ε, and the sunlight is AM1.5G. The sphere is far smaller than the wavelength, and a value for a range is a mean over photon energy.", "The lowest plasmon is taken as the first energy at which ε₁ rises through zero with an ε₂ under 2, or under 5 if that zero is sharp. The strongest peak of energy loss can lie far higher. Over 8 eV ε₁ often grazes zero, so the plasmon can be many eV wide, and another zero could have counted. Its energy hasn't been tested against measurement."], "structure": {"cell": {"a": 4.227, "b": 5.501, "c": 8.215, "alpha": 87.37, "beta": 80.41, "gamma": 71.1}, "sites": [["Mg", "2i", 0.135, 0.2025, 0.088], ["Mg", "2i", 0.2961, 0.1689, 0.6962], ["Zn", "2i", 0.3827, 0.4279, 0.3728], ["Si", "2i", 0.0321, 0.8109, 0.578], ["Si", "2i", 0.3494, 0.6589, 0.1075]], "relaxed_in": "r²SCAN", "starting_structure": "a calculated one from the Alexandria database"}, "values": {"unscreened_plasma_energy_of_free_electrons_eV": 3.29, "least_unscreened_plasma_energy_over_polarisations_eV": 2.58, "polarisation_of_plasmon_and_onset": "in the direction in which the crystal conducts best", "lowest_plasmon_eV": 14.74, "interband_onset_eV": null, "reflectance_percent": {"450 nm": 64, "550 nm": 56, "633 nm": 53, "650 nm": 52}, "permittivity_at_633_nm": {"ε1": 18, "ε2": 27}, "interband_ε2": {"0.5 eV": 24, "0.75 eV": 28, "1 eV": 19, "1.25 eV": 18, "1.5 eV": 19, "2 eV": 28, "3 eV": 32, "5 eV": 6.1}, "colour_CIELAB": {"L*": 80, "a*": 0, "b*": -6, "C*": 6}, "sunlight_absorbed_by_an_opaque_piece_percent": 45, "daylight_through_a_10_nm_film_percent": 14, "width_of_hyperbolic_range_eV": 0.0, "absorption_of_a_small_sphere_in_water_um2_per_um3": {"400 to 700 nm": 6.3, "700 to 1350 nm": 3.8}, "mean_interband_ε2_from_800_to_2500_nm": 21}, "ground_state": {"method": "r²SCAN", "program": "dft", "energy_above_hull_meV_per_atom": 111, "magnetic_order": "none"}, "notes_on_the_results": {"notes": ["The free electrons' plasma energy is 3.29 eV (4.0 at 20° from b, 3.2 at 13° from a and 2.6 at 16° from c). The plasmon is given for light polarised in the direction in which the crystal conducts best. That polarisation's ε₁ first rises through zero at 0.83 eV, but with an ε₂ of 25 that is too damped to count as a plasmon. The lowest zero that is sharp, or has little loss, is the plasmon at 14.74 eV.", "Up to 8 eV, the mean ε₂ of the transitions between bands has local peaks of 30 at 0.7 eV and 40 at 2.7 eV. For light polarised in the direction in which the crystal conducts best, the ε₂ of the transitions between bands is already over 1 at 0.3 eV, the lowest energy that is looked at, so no onset is given. A clear window, in which it stays under 1 just above the plasmon, is looked for only where the plasmon lies under 5 eV.", "At 633 nm, by axis, ε is 12 + 19i at 15° from a, 18 + 49i at 52° from c and 25 + 14i at 46° from c. Depending on the polarisation, the reflectance runs from 47 to 64%, a contrast of 17 points.", "The absorption of a small sphere of it in water has no strong, clear peak between 0.5 and 5 eV, but rises to 51 μm² per μm³ by 5 eV. The sphere's plasmon needs ε₁ near −3.5 and a small ε₂.", "From 2.15 eV to 3.06 eV, ε₁ is negative for one polarisation and positive for another, and that is the widest of several such stretches. But to count as hyperbolic it has to be larger in size than ε₂ in both, and no such range is 0.05 eV wide. Within that stretch it comes nearest at 2.76 eV, where ε is −8.9 + 36i at 31° from b and 9.0 + 34i at 19° from a."]}, "run_times": {"this_property": ["r²SCAN single point with independent-particle optics (10 atoms, 400 k-points, 94 bands, k·p interpolation between the k-points): 52 s on 16 vCPUs (Intel Xeon)."]}}